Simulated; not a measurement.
{"formula": "RbSnSeS2", "space_group": "P-1", "property": "electric field gradients and quadrupole couplings", "method": {"name": "r²SCAN+rVV10", "program": "dft", "known_error": "In our tests on 74 crystals, 83 quadrupole couplings of various elements lay typically 10% from the measured ones, and within 25% four times in five, though small ones can be far off."}, "notes": ["The gradients are for atoms at rest. Vzz is the tensor's principal value of largest size. A coupling is the size of eQVzz/h, for the isotope's tabulated quadrupole moment Q (Stone, IAEA, INDC(NDS)-0833, 2021). A site's number counts its element's sites in the structure's order.", "Spin–orbit coupling is left out, which can move the gradients at and beside Sn. In our tests it moved some heavy elements' by next to nothing, and Bi's in Bi₂Se₃ by over half.", "The remaining notes are on the crystal's structure and ground state.", "The gap in r²SCAN+rVV10 is typically 20 to 30% too narrow, by our tests."], "caution": "Some of these results are doubtful; see the notes after them.", "values": {"sites": {"Rb": {"Vzz_1e21_V_per_m2": 2.29, "asymmetry": 0.29, "Vzz_axis": "at 85° to its shortest bond (to S)", "isotope": "87Rb", "quadrupole_coupling_size_MHz": 7.41, "highest_NQR_line_MHz": 3.76}, "Sn": {"Vzz_1e21_V_per_m2": -5.64, "asymmetry": 0.39}, "Se": {"Vzz_1e21_V_per_m2": -27.3, "asymmetry": 0.84}, "S1": {"Vzz_1e21_V_per_m2": 22.7, "asymmetry": 0.91, "isotope": "33S", "quadrupole_coupling_size_MHz": 38.1, "highest_NQR_line_MHz": 21.5}, "S2": {"Vzz_1e21_V_per_m2": 10.9, "asymmetry": 0.99, "isotope": "33S", "quadrupole_coupling_size_MHz": 18.3, "highest_NQR_line_MHz": 10.5}}}, "structure": {"cell": {"a": 6.836, "b": 6.65, "c": 7.762, "alpha": 95.1, "beta": 116, "gamma": 107.86}, "sites": [["Rb", "2i", 0.248, 0.1894, 0.3796], ["Sn", "2i", 0.2182, 0.5191, 0.9234], ["Se", "2i", 0.3309, 0.1889, 0.9396], ["S", "2i", 0.1652, 0.6188, 0.6071], ["S", "2i", 0.2261, 0.6862, 0.2196]], "relaxed_in": "r²SCAN+rVV10", "starting_structure": "a calculated one from the Open Quantum Materials Database"}, "ground_state": {"method": "r²SCAN+rVV10", "program": "dft", "energy_above_hull_meV_per_atom": 15, "magnetic_order": "none"}, "notes_on_the_results": {"notes": ["Where the asymmetry is near 1, Vzz's sign and axis say little.", "The remaining notes are on the crystal's structure and ground state.", "Another structure of this formula, one from OQMD in space group P-1 too but with its atoms arranged differently, lies 10 meV per atom below the crystal."]}, "run_times": {"this_property": ["r²SCAN+rVV10 single point with electric field gradients (10 atoms, 150 k-points): 16 s on 16 vCPUs (Intel Xeon)."]}}